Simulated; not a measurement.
{"material": "amorphous Hf₆₈Ba₁₉Al₁₃ oxynitride with 31% N", "nominal_atomic_percent": {"Al": 5.18, "Ba": 7.57, "Hf": 27.08, "N": 18.65, "O": 41.52}, "how_its_cells_were_made": "The learned potential PET-MAD-S 1.6 cooled 6 melts of about 101 atoms (starting temperature 4400 to 4500 K) at 97 to 99 K/ps, with its pressure corrected to DFT's, to 45% of their starting temperature, and then to 300 K in a few ps. VASP, in r²SCAN+rVV10 without spin, then relaxed each glass's atoms and volume at 0 K. Springs kept the hot anions from pairing. So fast a quench leaves more disorder than a real glass has, and the composition may really crystallise or unmix.", "cells": 6, "density": {"method": "The volume that VASP's r²SCAN+rVV10 gave after the learned potential's quench.", "known_error": "It was 4% from the measured density (root mean square) in 45 oxide glasses and dense films.", "g_per_cm3": 7.91}, "thermal_conductivity": {"method": "Calculated by the harmonic theory of Allen and Feldman, in r²SCAN+rVV10 without spin, by our plane-wave PAW DFT code. That relaxed each cell's atoms again at its volume, to 0.003 eV/Å, and found its force constants by perturbation theory, at 500 eV and Γ. They were interpolated to 4×4×4 wavevectors, with the long-ranged forces of the Born charges. A mode's diffusivity sums its couplings to the others by the heat flux, and we gave that sum's delta function a Gaussian's standard deviation of 1 to 1.1 meV, which is four spacings of the lower half of the modes. The modes have Bose–Einstein statistics, and the structure is frozen at every temperature. Anharmonicity, the long free paths of sound waves, any electrons' heat and a film's interfaces are left out.", "known_error": "It usually reads low, and it failed its check on films. For about 55 bulk oxide glasses at room temperature, it gave a median 0.8 of the measured value, and 0.65 to 1.1 for eight in ten. About a quarter of those were measured as diffusivities, which we multiplied by our own heat capacities. For 19 oxide and nitride films the median was 0.8 too, but that range was 0.5 to 1.6, and it predicted the changes between one laboratory's films no better than assuming none. In–Zn and In–Ga–Zn oxides read 0.45 to 0.75, and no oxide of Hf or Zr could be checked. Other temperatures are nearly unchecked, and the cold values can be much lower still, as Si₃N₄'s was at 100 K.", "numerical_tests": "In tests on three to fourteen oxide cells each, other k-points, a higher cutoff or HSE06 moved the value at 300 K by under 2%. Twice the atoms moved Al₂O₃'s by 2%, and SiO₂'s by −1 ± 8%. VASP's force constants, with our own sum, agreed within 3% in two cells.", "at_300_k_w_per_m_k": 0.622, "its_standard_error_over_the_cells": 0.02, "by_cell_at_300_k_w_per_m_k": {"1": 0.581, "2": 0.581, "3": 0.647, "4": 0.68, "5": 0.607, "6": 0.634}, "thermal_diffusivity_at_300_k_mm2_per_s": 0.287, "by_temperature_w_per_m_k": {"100 K": 0.334, "150 K": 0.438, "200 K": 0.519, "250 K": 0.578, "300 K": 0.622, "400 K": 0.677, "500 K": 0.709, "600 K": 0.727}}, "minimum_thermal_conductivity": {"method": "Cahill and Pohl's formula, for comparison, with the speeds of sound from Voigt's averages of VASP's r²SCAN+rVV10 elastic constants. For those a learned potential proposed how the ions follow a strain.", "known_error": "For about 75 oxides and nitrides, the value at 300 K was a median 1.0 times the measured one, and 0.7 to 1.6 for eight in ten. Such cells' Young's moduli average about a fifth under the measured ones, so the speeds are probably a tenth low.", "longitudinal_and_transverse_speeds_km_per_s": [4.48, 2.35], "at_300_k_w_per_m_k": 0.79, "at_high_temperature_w_per_m_k": 0.86}, "thermodynamics": {"method": "Our harmonic sums over the same r²SCAN+rVV10 modes of our DFT code, at constant volume.", "known_error": "They weren't checked against measurements. They leave out anharmonicity, expansion, the glass transition and the configurational entropy.", "heat_capacity_j_per_g_k": {"100 K": 0.127, "150 K": 0.179, "200 K": 0.22, "250 K": 0.251, "300 K": 0.274, "400 K": 0.304, "500 K": 0.321, "600 K": 0.332}, "vibrational_entropy_at_300_k_j_per_k_and_mole_of_atoms": 22.0, "zero_point_energy_mev_per_atom": 66.0}, "vibrations": {"method": "Our sums over the same harmonic r²SCAN+rVV10 modes and Allen–Feldman diffusivities of our DFT code, with the cells pooled. A participation ratio is 1 where all atoms share a mode's energy equally.", "known_error": "They weren't checked against measurements. In four cells of various glasses, VASP's wavenumbers agreed within about 5 cm⁻¹ (root mean square). So small a cell describes the lowest band poorly, and overstates a localised mode's participation ratio.", "columns": ["per cent of the modes", "their mean diffusivity in mm²/s", "per cent of the conductivity at 300 K", "their mean participation ratio at Γ", "per cent of the infrared intensity at Γ, by the Born charges of every cell"], "by_wavenumber_per_cm": {"0 to 50": [2.8, 0.611, 7.9, 0.15, 0.2], "50 to 100": [10.7, 0.409, 19.7, 0.22, 0.9], "100 to 150": [11.6, 0.325, 16.7, 0.26, 1.7], "150 to 200": [9.2, 0.246, 9.7, 0.3, 2.6], "200 to 250": [6.9, 0.186, 5.4, 0.29, 4.8], "250 to 300": [6.2, 0.213, 5.2, 0.29, 6.5], "300 to 350": [5.9, 0.248, 5.5, 0.27, 10.3], "350 to 400": [6.0, 0.264, 5.6, 0.27, 11.7], "400 to 450": [6.0, 0.26, 5.1, 0.27, 9.5], "450 to 500": [6.2, 0.255, 4.8, 0.25, 11.1], "500 to 550": [5.9, 0.241, 3.9, 0.24, 10.2], "550 to 600": [5.1, 0.249, 3.2, 0.24, 9.9], "600 to 650": [3.9, 0.264, 2.3, 0.23, 6.6], "650 to 700": [3.6, 0.264, 2.0, 0.21, 4.3], "700 to 750": [3.6, 0.227, 1.5, 0.19, 3.5], "750 to 800": [2.8, 0.201, 0.9, 0.14, 2.4], "800 to 850": [2.0, 0.104, 0.3, 0.08, 1.9], "850 to 900": [1.1, 0.066, 0.1, 0.05, 1.3], "900 to 950": [0.3, 0.038, 0.0, 0.02, 0.6]}}, "dielectric_response": {"method": "Perturbation theory in r²SCAN+rVV10 by our DFT code, on a shifted 2×2×2 mesh, with the ions' part from the harmonic modes at Γ. One soft mode can dominate that part in a cell, so these are medians over every cell.", "known_error": "These weren't themselves checked against measurements. In 356 oxide cells both constants were a median 2% above those of a method in VASP, whose static constant erred by about 25% against measured oxides. That one was 1.6 to 1.8 times too high for five of nine films with much La or Zr, and only 0.4 to 0.6 of the four highest measured constants, those of Nb₂O₅, SrTa₂O₆, LaLuO₃ and a bismuth borate.", "electronic_dielectric_constant": 4.57, "static_dielectric_constant": 17.3, "mean_born_charges_e": {"Al": 2.76, "Ba": 2.86, "Hf": 4.48, "N": -2.97, "O": -2.44}}, "run_times": ["r²SCAN+rVV10 relaxation, perturbation theory with a field and Allen–Feldman sums in our DFT code, 6 runs (98 to 103 atoms): 858 to 1,199 s each on 16 vCPUs (AMD EPYC)."]}